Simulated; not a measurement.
{"property": "binding of a point defect to a dislocation", "host": "AlN", "host_structure": "wurtzite", "dislocation": "threading mixed (a+c) dislocation", "burgers_vector": "1/3⟨11-23⟩, 5.87 Å long", "line": "[0001]", "glide_plane": "{1-100}", "form": "a bonding that the learned potential proposed, split or spread over 8 Å", "defect": "Ga in place of Al", "series": ["Substitutes for Al, and its vacancy, at the threading mixed (a+c) dislocation in AlN, by defect", "Ga in place of Al at the dislocations of AlN, by dislocation"], "definition": "The defect's energy in the perfect crystal less that at its best place found at the core, each over the same cell without it, so that a positive value means attraction. The defect is defined by the atoms added and removed, and may take any shape. The main value has the Fermi level at the middle of each method's own gap, and on each side the charge that HSE06 makes stable there, among those found. The cores' own bands keep their filling.", "cell": "A periodic cell of 672 atoms, 10.0 Å long along the line, has two straight dislocations of opposite sign. Each lies 17 Å from the nearest other, and the cell was strained to cancel its mean stress, except along the line. One dislocation takes the defect.", "method": "Plane-wave PAW DFT in our DFT code, at 0 K, with no vibrations or spin–orbit coupling. Every run has a cutoff of 330 eV (the middle of its fade, and below the program's default for many elements) and Gaussian smearing of 0.01 eV. r²SCAN relaxed the structures, at its own lattice. The values in HSE06 and a dielectric-dependent r²SCAN hybrid (23.6% exact exchange, which is 1/ε∞ in r²SCAN) are single points on those. Each supercell's energy follows our DFT code's search for lower electronic states, magnetic ones included. The reference is a perfect supercell of 672 atoms with the same length along the line. Forces are under 0.02 eV/Å, at the k-point (¼, ¼, ¼). Charged cells have Kumagai and Oba's correction, with r²SCAN's static permittivity (a mean of 8.2), and the two cells are aligned by the potential at the atoms farthest from the cores. A charge counts only where our own test finds its carriers bound to the defect, and not spread through the cell or along a core. A carrier that only a hybrid's own relaxation would trap is missed.", "search": "At the core the learned potential PET-MAD made 65 relaxations, from unlike sites and from random leaps. At each charge of the main search another learned potential relaxed 45 starts. DFT relaxed 21 structures: the lowest of those and some sites picked for their strain or bonding, and at other charges its own lowest and some with a bond opened. The perfect crystal was searched likewise, with 8 in DFT.", "known_errors": "This kind of calculation missed its small check against measurements. In Si, r²SCAN binds neutral O 44% and neutral B 90% more strongly than measured, and neutral Au 53% more weakly, though measurements average over sites. A weaker check of sites, mostly against images of nitride alloys, passed with 9 of 10: in eight cases in GaN, AlN and diamond (four from one experiment) r²SCAN puts the solute on the observed side of the core, as its size alone would, and in GaN it picks the dislocation that gathers more Al, but not the one that gathers more Mg. Binding energies in other hosts, and the charge levels, are unchecked. In 15 repeats, a cell with 1.8 times the atoms changed r²SCAN's binding by 0.025 eV (3%) on average, and by up to 0.08 eV (20%) for a charged dopant in GaAs. In 5, a longer line changed it by 0.016 eV (1%) on average. In 29 random cases, two searches from different seeds, one twice as wide and neither with exchanges of atoms, gave main values within 0.05 eV in 25. For a vacancy and an interstitial in SiC they differed by 0.6 and 0.7 eV (19 and 66%). In 6 cases the energy at some charge differed by over 0.1 eV, so the other charges and the levels are less sure. On 67 bindings in 14 semiconductors, r²SCAN in VASP differed by 0.024 eV (2%) on average, and at most by 0.18 eV (43%), for Cu in InP. That leaves out five in which VASP ended in another spin state, and those in which it gave no value. In 58 tests of r²SCAN, PBEsol and RPBE on small cells, these settings gave forces within 0.5% of those at 600 eV with the default cores.", "charge": {"at_the_core": 0, "in_the_perfect_crystal": 0}, "binding_energy_eV": {"r²SCAN": 0.3, "HSE06": 0.29, "dielectric-dependent r²SCAN hybrid": 0.28}, "by_charge": {"+2": {"r²SCAN at the core": "4 N at 1.96–2.26 Å, 0.0 μB, but not stable while the clean core is neutral, so the core itself may hold these carriers", "r²SCAN in the perfect crystal": "leaves holes in a band"}, "+1": {"r²SCAN at the core": "4 N at 1.96–2.25 Å, 1.0 μB, but not stable while the clean core is neutral, so the core itself may hold these carriers", "r²SCAN in the perfect crystal": "not calculated"}, "0": {"r²SCAN at the core": "4 N at 1.96–2.24 Å, 0.0 μB", "r²SCAN in the perfect crystal": "4 N at 1.94–1.95 Å, 0.0 μB", "binding_eV": {"r²SCAN": 0.3, "HSE06": 0.29}}, "−1": {"r²SCAN at the core": "3 N at 1.94–2.08 Å, 1.0 μB", "r²SCAN in the perfect crystal": "4 N at 1.98–2.06 Å, 1.0 μB, and metastable, as freeing carriers to a band gains 0.75 eV"}, "−2": {"r²SCAN at the core": "3 N + 1 Al at 1.97–2.39 Å, 0.0 μB", "r²SCAN in the perfect crystal": "4 N + 2 Al at 2.09–2.58 Å, 0.0 μB, and metastable, as freeing carriers to a band gains 1.40 eV"}}, "charge_levels": {"about": "Transitions between the charges that count, in eV above the perfect crystal's valence edge, so with no shallow, hydrogen-like ones. HSE06 has only the charges that r²SCAN makes stable in or near its gap, at the core or in the crystal. The core's are given only within the window in which the clean core stays neutral, as judged by the clean array's bands and by opening or forming a bond to trap two carriers, with like trials of one. Here it's narrowed by a deeper trap, which separate runs found by relaxing a guest's charged form without the guest.", "r²SCAN": {"crystal's_gap": 4.91, "in_the_perfect_crystal": "none found", "window": [0.9, 3.23], "at_the_core": {"0/−2": 2.85}, "binding_eV_with_the_Fermi_level_at_the_window's_ends": [0.3]}, "HSE06": {"crystal's_gap": 5.59, "in_the_perfect_crystal": "none found", "window": [1.35, 3.78], "at_the_core": {"0/−2": 3.43}, "binding_eV_with_the_Fermi_level_at_the_window's_ends": [0.29]}}, "by_place": {"about": "r²SCAN's binding at each unlike place that it relaxed, with the charge 0 there and in the perfect crystal.", "columns": ["x from the core's middle (Å)", "y", "the clean site's volume (% over the crystal's)", "nearest atoms", "binding (eV)"], "rows": [[-0.1, -3.8, 15.1, "4 N at 1.96–2.24 Å", 0.3], [0.0, 4.4, 6.3, "3 N at 1.84–1.89 Å", 0.24], [-1.9, -3.0, 8.5, "4 N at 1.95–2.12 Å", 0.24], [1.6, -3.0, 12.3, "4 N at 1.94–2.32 Å", 0.23], [7.7, -8.6, -0.1, "4 N at 1.93–1.95 Å", 0.0, "between the dislocations"], [1.4, 5.0, -8.5, "4 N at 1.89–1.99 Å", -0.1], [-0.5, -3.9, 15.1, "3 N at 1.89–2.06 Å"]]}, "structures_in_r²SCAN": {"about": "Of the main states. Atoms are given in Å from the guest, with z along the line, and at the core y normal to {1-100}. The crystal's nearest neighbours are 1.89 Å apart. A Löwdin charge depends on its basis, and suits only a comparison of the two places.", "clean_core": {"period_ang": 4.98, "in_4.98_ang_of_line": {"rings_of_3_4_5_or_7_atoms": {"4": 2}, "atoms_without_their_four_usual_neighbours": {"Al bonded to 3 N": 2, "N bonded to 3 Al": 2}}, "shortest_and_longest_bonds_ang": {"Al–N": [1.78, 2.21]}, "least_and_greatest_bond_angle_deg": [82, 145]}, "at_the_core": {"ang_from_the_core's_middle": 3.8, "side": "away from the extra half-plane (stretched)", "clean_site's_Voronoi_volume_percent_over_the_crystal's": 15.1, "clean_site's_neighbours": {"N": 4}, "electron's_potential_energy_at_the_clean_site_over_the_far_atoms'_eV": -0.78, "nearest_atoms": "4 N at 1.96–2.24 Å", "ang_off_its_site": 0.02, "host_atoms_that_moved_over_0.3_bonds": 0, "Lowdin_charge_e": 0.81, "moment_added_to_the_cell_muB": 0.0, "atoms": ["Ga 0.00 0.00 0.00", "N -0.01 0.01 1.96", "N 0.00 -1.89 -0.61", "N 1.81 0.89 -0.08", "N -1.78 0.83 -1.07", "Al 1.83 0.88 -1.95", "Al -1.76 0.83 2.04", "N -0.04 -0.01 -3.09", "Al -0.05 -1.85 2.47", "Al -0.06 -1.85 -2.53", "Al 1.53 -2.83 0.16", "Al -1.62 -2.84 -0.20", "Al 3.29 -0.15 0.49", "Al -3.30 -0.13 -0.51"]}, "in_the_perfect_crystal": {"nearest_atoms": "4 N at 1.94–1.95 Å", "ang_off_its_site": 0.01, "host_atoms_that_moved_over_0.3_bonds": 0, "Lowdin_charge_e": 0.85, "moment_added_to_the_cell_muB": 0.0, "relaxation_volume_from_the_cell's_pressure_ang3": 1.9, "atoms": ["Ga 0.00 0.00 0.00", "N 1.59 -0.92 -0.61", "N -1.59 -0.92 -0.61", "N 0.00 1.84 -0.61", "N 0.00 0.00 1.95", "Al -1.56 -0.90 2.49", "Al 1.56 -0.90 2.49", "Al 0.00 1.80 2.49", "N 0.00 0.00 -3.08", "Al 1.56 -0.90 -2.51", "Al 0.00 1.80 -2.51", "Al -1.56 -0.90 -2.51", "Al -1.56 2.70 -0.01", "Al 3.12 0.00 -0.01", "Al 1.56 2.70 -0.01", "Al -1.56 -2.70 -0.01", "Al -3.12 0.00 -0.01", "Al 1.56 -2.70 -0.01"]}}, "run_times": ["r²SCAN relaxation of the host alone in the dipole's cell, with a search for lower electronic states, in our DFT code (672 atoms): 486 s on 16 vCPUs (AMD EPYC).", "a search of a defect's sites and shapes, with the learned potential PET-MAD, 2 runs (672 atoms): 196 to 271 s each on 16 vCPUs (AMD EPYC).", "r²SCAN relaxation of the defect in the dipole's cell, with a search for lower electronic states, in our DFT code, 21 runs (672 atoms): 372 to 3,112 s each on 16 vCPUs (AMD EPYC).", "relaxations with a learned potential, and not DFT, 9 runs (672 atoms): 6 to 34 s each on one shared H100.", "r²SCAN relaxation of the host after the guest has left, in the dipole's cell, with a search for lower electronic states, in our DFT code, 3 runs (672 atoms): 647 to 1,086 s each on 16 vCPUs (AMD EPYC, Intel Xeon).", "HSE06 single point of the defect in the dipole's cell, with a search for lower electronic states, in our DFT code (672 atoms): 45 s on one H200.", "HSE06 single point of the host alone in the dipole's cell, with a search for lower electronic states, in our DFT code (672 atoms): 36 s on one H200.", "HSE06 single point of the defect in the dipole's cell, with a search for lower electronic states, in our DFT code, 3 runs (672 atoms): 39 to 47 s each on one H100.", "r²SCAN relaxation of carriers that the clean core traps, in the dipole's cell, with a search for lower electronic states, in our DFT code, 10 runs (672 atoms): 602 to 3,922 s each on 16 vCPUs (AMD EPYC, Intel Xeon).", "HSE06 single point of carriers that the clean core traps, in the dipole's cell, with a search for lower electronic states, in our DFT code, 2 runs (672 atoms): 37 to 50 s each on one H200.", "HSE06 single point of carriers that the clean core traps, in the dipole's cell, with a search for lower electronic states, in our DFT code, 4 runs (672 atoms): 1,436 to 2,015 s each on 32 vCPUs (Intel Xeon).", "dielectric-dependent r²SCAN hybrid single point of the defect in the dipole's cell, with a search for lower electronic states, in our DFT code (672 atoms): 56 s on one H100.", "dielectric-dependent r²SCAN hybrid single point of the host alone in the dipole's cell, with a search for lower electronic states, in our DFT code (672 atoms): 53 s on one H200.", "r²SCAN relaxation of the host alone in the perfect supercell, with a search for lower electronic states, in our DFT code (672 atoms): 371 s on 16 vCPUs (AMD EPYC).", "r²SCAN relaxation of the defect in the perfect supercell, with a search for lower electronic states, in our DFT code, 8 runs (672 atoms): 405 to 2,082 s each on 16 vCPUs (AMD EPYC).", "HSE06 single point of the defect in the perfect supercell, with a search for lower electronic states, in our DFT code (672 atoms): 41 s on one H100.", "HSE06 single point of the host alone in the perfect supercell, with a search for lower electronic states, in our DFT code (672 atoms): 45 s on one H200.", "dielectric-dependent r²SCAN hybrid single point of the defect in the perfect supercell, with a search for lower electronic states, in our DFT code (672 atoms): 52 s on one H200.", "dielectric-dependent r²SCAN hybrid single point of the host alone in the perfect supercell, with a search for lower electronic states, in our DFT code (672 atoms): 54 s on one H200."]}